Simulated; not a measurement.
{"formula": "Ba2Ho(BO3)2Cl", "space_group": "P2_1/m", "property": "point defect", "of": {"defect": "Cl vacancy"}, "method": {"name": "DD-RSH-CAM supercell at one k-point, with the atoms held where r²SCAN left them after a search in PBEsol, and corrected for its size", "program": "VASP 6.6.1, with our DFT code for the band gap and the permittivities, and pydefect 0.10.1 for the correction", "known_error": "Seven anion vacancies' levels were 0.2 eV from measured ones on average."}, "notes": ["Charges from +1 to −1 were calculated, in a supercell of 96 atoms whose images lie 12.4 Å apart. There, at one mean-value k-point, away from Γ, VASP relaxed six defect structures with PBEsol, and then, with r²SCAN, the best at each charge that the defect held. A relaxation stops, often at its first step in the second functional, once it is predicted to gain under 4 meV more in the first or 8 meV in the second, and that gain is counted. One that runs out of steps may have up to 50 meV left. The size correction (after Kumagai and Oba) uses a static permittivity of 9.4 to 12.7 by axis.", "In our tests on nine oxides of Zn, Cd or main-group metals, DD-RSH-CAM's gap was always wider than the measured one, by 0.7 eV on average. So this gap may be too wide, and levels may lie nearer one edge or both than is given.", "The remaining notes are on the crystal's structure and ground state.", "Ho is calculated as trivalent, with its 4f electrons held in the core, so their moment and levels are left out. Its PAW file is pslibrary's, regenerated with an added f projector that was set by agreement with VASP.", "The gap in r²SCAN is usually too narrow, but the 4f levels that are left out, above all Pr's and Tb's, can really lie inside a wide gap, and make the real one narrower still."], "values": {"host_band_gap_eV": 7.8, "stable_charges": [1, 0, -1], "transition_levels": [{"charges": "+1/0", "above_valence_band_eV": 5.56, "below_conduction_band_eV": 2.23}, {"charges": "0/-1", "above_valence_band_eV": 6.43, "below_conduction_band_eV": 1.36}]}, "structure": {"cell": {"a": 6.412, "b": 5.297, "c": 11.283, "beta": 96.17}, "sites": [["Ba", "2e", 0.0915, 0.25, 0.205], ["Ba", "2e", 0.3433, 0.25, 0.5757], ["Ho", "2e", 0.3484, 0.25, 0.9138], ["B", "2e", 0.6232, 0.25, 0.2733], ["B", "2e", 0.7898, 0.25, 0.9278], ["O", "2e", 0.4761, 0.25, 0.3531], ["O", "2e", 0.9938, 0.25, 0.9075], ["O", "4f", 0.2921, 0.5272, 0.764], ["O", "4f", 0.3255, 0.5303, 0.0649], ["Cl", "2e", 0.8513, 0.25, 0.5869]], "relaxed_in": "r²SCAN", "starting_structure": "a measured one from the Crystallography Open Database"}, "ground_state": {"method": "r²SCAN", "program": "our DFT code", "energy_above_hull_meV_per_atom": 0, "magnetic_order_without_4f_moments": "none"}, "notes_on_the_results": {"notes": ["VASP then ran DD-RSH-CAM on three of the defect's structures and on the perfect cell, with the atoms held. Those are the states that were stable in r²SCAN or might become so, and the hybrid hasn't tested any other charge. The valence-band top is the perfect cell's highest level, moved by r²SCAN's step from its k-point to the true top, and the gap of 7.8 eV is DD-RSH-CAM's by our DFT code. The 4f electrons of Ho are held in the core, so any band edge, level or trapping that they would bring is left out. DD-RSH-CAM's share of exact exchange falls from 100% at short range to 32% at long range, which is the inverse of the crystal's electronic permittivity, and is half way between at 0.3 Å.", "As the Fermi level rises through the gap, the defect's charge goes from +1 to 0, then −1. (+1/0) lies 5.56 eV above the valence-band top and 2.23 eV below the conduction-band bottom. (0/−1) lies 6.43 eV above the valence-band top and 1.36 eV below the conduction-band bottom.", "Counting from the valence-band top, the study from r²SCAN's energies, in HSE06's gap of 5.8 eV, has (+1/0) at 4.07 eV; (0/−1) at 4.97 eV. That puts (+1/0) 1.74 eV and (0/−1) 0.84 eV below HSE06's conduction-band bottom.", "At a charge of +1, its 6 nearest Ba (at first 3.17 to 3.53 Å away) move about 0.1 Å outwards, its 6 nearest O (at first 3.37 to 3.63 Å away) move by up to 0.4 Å inwards, and its nearest B (at first 3.68 Å away) moves about 0.15 Å inwards. At a charge of 0, with one unpaired electron and 52% of the atoms' spin on four Ba, its 6 nearest Ba (at first 3.17 to 3.53 Å away) move by under 0.05 Å on average, its 6 nearest O (at first 3.37 to 3.63 Å away) move about 0.05 Å inwards, and its nearest B (at first 3.68 Å away) moves about 0.05 Å inwards. At a charge of −1, its 6 nearest Ba (at first 3.17 to 3.53 Å away) move about 0.1 Å inwards, its 6 nearest O (at first 3.37 to 3.63 Å away) move about 0.05 Å outwards, and its nearest B (at first 3.68 Å away) moves by under 0.05 Å on average."]}, "run_times": {"this_property": ["Our DFT code, r²SCAN DFPT permittivity and Born charges with their ground state (24 atoms, 24 k-points): 2.0 min on 16 vCPUs (AMD EPYC).", "Our DFT code, RPA@r²SCAN dielectric matrix at one q-point with its ground state (24 atoms, 2 k-points, 1,590 empty bands, 150 eV screening cutoff): 95 s on 16 vCPUs (Intel Xeon).", "Our DFT code, DD-RSH-CAM single point (24 atoms, 18 k-points): 90 s on 16 vCPUs (Intel Xeon).", "Our DFT code, DD-RSH-CAM's screened stand-in single point with band energies (24 atoms, 18 k-points, bands at 1 k-point): 2.6 min on 16 vCPUs (Intel Xeon).", "Our DFT code, r²SCAN single point (24 atoms, 24 k-points): 29 s on 4 vCPUs (Intel Xeon).", "Our DFT code, HSE06 single point with band energies (24 atoms, 18 k-points, bands at 1 k-point): 70 s on 16 vCPUs (AMD EPYC).", "Our DFT code, r²SCAN single point with band energies (24 atoms, 64 k-points, bands at 4 k-points): 10 s on 16 vCPUs (AMD EPYC).", "Our DFT code, r²SCAN DFPT Γ-point phonons, permittivity and Born charges with their ground state (24 atoms, 24 k-points): 9.2 min on 16 vCPUs (AMD EPYC).", "pydefect, finite-size charge corrections, 7 runs: 2 to 3 s each on 4 vCPUs, summing to 15 s.", "Its runs, timed or not, include those on the perfect crystal, and the semilocal search for the defect's structures."]}}